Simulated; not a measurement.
{"formula": "Sr6Co(CN2)2N3", "space_group": "P2_12_12", "property": "lattice thermal conductivity", "of": {"temperature_K": 600}, "method": {"name": "the phonons' Boltzmann equation with three-phonon, four-phonon and isotope scattering but none by spins, and wave-like tunnelling between branches, on forces from r²SCAN", "program": "The DFT code, phono3py 4.13 and FourPhonon 1.3, with our own scripts for the force constants", "known_error": "In our tests near 300 K, some in PBEsol, crystals that were too anharmonic for this method or had imaginary modes came out at 0.3 to 4 times the measured value."}, "notes": ["The crystal is taken as perfectly ordered, and any mixing of its elements on one kind of site, as in a solid solution, would usually lower the conductivity, and greatly if their masses differ widely.", "The forces are those of the antiferromagnetic state that was calculated, at 0 K. Heat that the spins carry is left out, and so is their scattering of phonons. That scattering would lower the lattice's part, above all where the spins are disordered. In our test at 300 K, MnF₂, MnO and MnTe, and NiO and Fe₂O₃ with a U, came out at 0.7 to 1.4 times their measured conductivities, but Cr₂O₃ at 3.4 times.", "An element's sites are numbered in the order in which the structure lists them.", "Wavevectors q are in the reciprocal axes of the conventional cell.", "The remaining notes are on the crystal's structure and ground state.", "r²SCAN can choose the wrong magnetic order, or give one to a crystal that really has none."], "caution": "Some of these results are doubtful; see the notes after them.", "values": {"conductivity_W_per_m_K": null}, "structure": {"cell": {"a": 9.853, "b": 14.619, "c": 3.856}, "sites": [["Sr", "4c", 0.0723, 0.3897, 0.4384], ["Sr", "4c", 0.0936, 0.8377, 0.9936], ["Sr", "4c", 0.2453, 0.559, 0.9385], ["Co", "2a", 0, 0, 0.5223], ["C", "4c", 0.2294, 0.2213, 0.6864], ["N", "2b", 0, 0.5, 0.9333], ["N", "4c", 0.136, 0.2498, 0.8688], ["N", "4c", 0.1659, 0.947, 0.5259], ["N", "4c", 0.1687, 0.694, 0.4675]], "relaxed_in": "r²SCAN", "starting_structure": "a calculated one from the Materials Project"}, "ground_state": {"method": "r²SCAN", "program": "dft", "energy_above_hull_meV_per_atom": 0, "magnetic_order": "antiferromagnetic"}, "notes_on_the_results": {"notes": ["The conductivity isn't settled, since the calculation gives its phonons a mean width of 12.5% of their frequencies, which is too wide for the method, whose limit is 8%. That width may be the method's error, since the crystal has stiff bonds, with phonons up to 2055 cm⁻¹, and where such bonds swing, as in a molecular ion, this method can overstate four-phonon scattering. Without four-phonon scattering, whose calculated rates are unsure once they are so high, the mean width would be 5.2%. The fitted force constants give no imaginary phonon.", "The solution itself came to 1.00 W/(m K), as a mean over directions. That and the figures below may be far off, and count as no values. In our tests, crystals that were too anharmonic mostly came out at 0.4 to 0.9 times their measured conductivities, but CuI at 4 times. The force constants were fitted to the forces in 36 randomly displaced supercells, with Born charges found by perturbation theory with PBEsol+U, on the crystal as relaxed in that, with a U of 3.32 eV on Co.", "By direction, the solution came to 1.17 W/(m K) along a, 0.65 along b and 1.18 along c.", "The heat capacity is 2.16 MJ/(m³ K). In displacements as large as classical thermal motion's, the cubic forces are 26% of the harmonic ones. The strongest bonds set that figure, which says little of a loosely held atom. Over all the modes, most of which carry little heat, the phonons' widths are on average 12.5% of their frequencies, and would be 5.2% without four-phonon scattering. Four-phonon collisions make 35% of the scattering of those that carry the heat.", "Half of the heat is carried by phonons below 50 cm⁻¹, and nine tenths below 275, in a spectrum that reaches 2055 and whose widest gap runs from 1286 to 2011. Half is carried by free paths of over 3.2 nm, in modes that hold 1.1% of the heat capacity. Half is carried by phonons that are faster than 2.4 km/s, and half by those that live longer than 1.3 ps. These medians follow whichever modes still carry the heat, so more scattering can raise them.", "By frequency, in steps of 50 cm⁻¹ from zero, the shares of the heat are 50, 27, 9, 3, 1, 1 and 4%, with 5% above 350. By branch, counted from the lowest at each wavevector, the first 6 carry 12, 26, 11, 8, 6 and 3%, and the other 90 together 34%.", "These are the 8 modes with the largest shares of the heat on this mesh of 165 wavevectors, each with its number of equivalent wavevectors, its frequency, speed and lifetime, and their joint share: branch 3 at q = (0, 0, 1/11), ×2, 38 cm⁻¹, 4.7 km/s, 4.7 ps, 4.3%; branch 2 at q = (0, 1/3, 1/11), ×4, 29 cm⁻¹, 2.6 km/s, 6.8 ps, 3.1%; branch 2 at q = (1/5, 0, 1/11), ×4, 30 cm⁻¹, 2.8 km/s, 5.3 ps, 2.7%; branch 2 at q = (0, 1/3, 0), ×2, 20 cm⁻¹, 2.5 km/s, 9.8 ps, 2.7%; branch 2 at q = (1/5, 1/3, 1/11), ×8, 35 cm⁻¹, 2.7 km/s, 3.0 ps, 2.5%; branch 5 at q = (1/5, 1/3, 0), ×4, 50 cm⁻¹, 4.2 km/s, 2.1 ps, 2.5%; branch 2 at q = (1/5, 1/3, 0), ×4, 27 cm⁻¹, 2.6 km/s, 5.4 ps, 2.5%; branch 2 at q = (1/5, 0, 0), ×2, 19 cm⁻¹, 2.6 km/s, 11 ps, 2.5%. The modes nearest Γ also stand for the longer waves that the mesh misses, so their shares, and those of the lowest frequencies, depend on the mesh. The four-phonon rates are sampled at random, so the lifetime and share of a mode that is scattered mostly that way can be far off.", "It would be 30% higher without four-phonon scattering, the same with one isotope of each element, and 1% lower by relaxation times, which treat every collision as resisting the flow. Tunnelling between modes gives 56% of it, or 0.56 W/(m K), which is left out of the shares of the heat above. Our own correction for the longest sound waves, which phono3py's mesh samples poorly, gives 6% of the conductivity. In grains of 100 nm, whose walls scatter every phonon, it is 0.97 W/(m K), or 97% as much. Of the heat in those grains, tunnelling aside, half is carried below 57 cm⁻¹ and nine tenths below 299, and the lowest three branches carry 47%. With the bulk crystal's tunnelling, the conductivity within such a grain is 1.13 W/(m K) along a, 0.63 along b and 1.15 along c. Tunnelling isn't calculated again for the mean values without four-phonon scattering, with one isotope of each element and in grains, but is held at 0.56 W/(m K).", "By the fitted force constants, the lowest optical mode at Γ is 34 cm⁻¹, moving the atoms mostly along c, with 82% of its kinetic energy on Sr (29% on Sr1 and 27% on Sr2); and the lowest mode of the waves that double the cell, at q = (0, 1/2, 0), is 24 cm⁻¹, moving the atoms mostly along c, with 77% of its kinetic energy on Sr (26% on Sr1 and 26% on Sr2) and 12% on N. Under 40 cm⁻¹ the fit can be off by tens of cm⁻¹, and can hide a weak instability.", "At 600 K its phonons are strongly damped. Heat then also shifts their frequencies, which is left out, and can change the value by a third or more. The widths and the four-phonon share may be too high, and the conductivity too low, since the crystal has stiff bonds, with phonons up to 2055 cm⁻¹, and where such bonds swing, as in a molecular ion, this method can overstate four-phonon scattering.", "A separate calculation of its harmonic spectrum, by frozen waves, found no imaginary mode at its own wavevectors.", "The remaining notes are on the crystal's structure and ground state.", "Without a U, the gap in r²SCAN of a compound with moments on an open d shell can be several times too narrow."]}, "run_times": {"this_property": ["Drawing of randomly displaced supercells: 4 s on 4 vCPUs (AMD EPYC).", "r²SCAN single point, 38 runs (spin-polarised): from 1.9 min (192 atoms, 2 k-points) to 15 min (320 atoms, 2 k-points) on 16 vCPUs (AMD EPYC), summing to 4.1 h.", "r²SCAN single point, 2 runs (320 atoms, 2×2×2 k-mesh, spin-polarised): 14 to 29 min each on 32 vCPUs (Intel Xeon).", "PBEsol+U single point, 3 runs (64 atoms, spin-polarised): from 26 s (12 k-points) to 87 s (36 k-points) on 16 vCPUs (AMD EPYC), summing to 2.5 min.", "PBEsol+U search for the lowest filling of the orbitals (64 atoms, 4 k-points, spin-polarised, light settings): 84 s on 16 vCPUs (AMD EPYC).", "PBEsol+U relaxation (64 atoms, 12 k-points, spin-polarised, 7 steps): 68 s on 16 vCPUs (AMD EPYC).", "PBEsol+U single point with band energies, 2 runs (64 atoms, 36 k-points, spin-polarised): 87 s (bands at 4 k-points) and 2.2 min (bands at 28 k-points) on 16 vCPUs (AMD EPYC).", "PBEsol+U DFPT permittivity and Born charges with their ground state (64 atoms, 24 k-points, 96-point k-mesh for the field's response in a reduced basis, spin-polarised): 55 min on 32 vCPUs (Intel Xeon).", "phono3py and FourPhonon, phonon Boltzmann transport with three-phonon scattering and randomly sampled four-phonon processes, after a fit of force constants to given forces (32 atoms, 165 three-phonon q-points): 8.5 min on 16 vCPUs (AMD EPYC).", "Together these used 122 vCPU-hours."]}}